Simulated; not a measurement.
{"formula": "KTaS5", "space_group": "P2_1/c", "property": "point defect", "of": {"defect": "P on S's site", "site": ["S", "4e", 0.4453, 0.083, 0.0538]}, "method": {"name": "r²SCAN supercell at one k-point, searched from several starting structures in PBEsol, corrected for its size, and set against HSE06's band edges", "program": "VASP 6.6.1, with our DFT code for the band edges and the permittivity, and pydefect 0.10.1 for the correction", "known_error": "Twenty-four acceptors' levels were 0.26 eV from measured ones on average, and mostly too deep; formation energies were 0.5 eV off for Schottky and Frenkel pairs, nearly all in halides, and a like calculation of neutral oxygen vacancies was 0.8 eV off."}, "notes": ["The remaining notes are on the crystal's structure and ground state.", "The gap in r²SCAN is typically 20 to 30% too narrow, by our tests."], "caution": "Some of these results are doubtful; see the notes after them.", "values": {"host_band_gap_eV": 2.42, "stable_charges": [1, 0, -1], "transition_levels": [{"charges": "+1/0", "above_valence_band_eV": 0.6, "below_conduction_band_eV": 1.82}, {"charges": "0/-1", "above_valence_band_eV": 1.0, "below_conduction_band_eV": 1.42}], "formation_energy_with_fermi_level_at_valence_band_top_eV": {"+1": 1.96, "0": 2.56, "-1": 3.57}, "formation_energy_with_fermi_level_in_mid_gap_eV": 2.36, "growth_for_these_energies": {"favours_the_defect": "most", "chemical_potentials_from_elements_at_0_K_eV": {"P": -1.25, "S": -0.05}, "in_equilibrium_with": ["solid KTaPS₆ from the Materials Project", "solid KTaS₃ from our own calculations"]}, "unpaired_electrons": {"+1": 0, "0": 1, "-1": 0}, "capture_of_a_carrier": {"charge_before": 0, "captures": "electron", "zero_phonon_line_eV": 1.42, "relaxation_energy_eV": 0.69, "mean_phonon_energy_meV": 22, "huang_rhys_factor": 31.9, "classical_barrier_to_nonradiative_capture_eV": 0.19, "emission_peak_if_radiative_eV": 0.73, "emission_width_at_300_K_eV": 0.46}}, "structure": {"cell": {"a": 15.388, "b": 6.466, "c": 15.615, "beta": 120.47}, "sites": [["K", "4e", 0.1493, 0.1392, 0.0852], ["K", "4e", 0.3496, 0.6371, 0.9323], ["Ta", "4e", 0.0362, 0.0659, 0.7444], ["Ta", "4e", 0.4649, 0.5815, 0.7084], ["S", "4e", 0.0402, 0.6508, 0.3775], ["S", "4e", 0.0572, 0.5966, 0.1094], ["S", "4e", 0.1112, 0.7308, 0.7378], ["S", "4e", 0.1237, 0.1622, 0.3751], ["S", "4e", 0.2046, 0.2167, 0.8128], ["S", "4e", 0.297, 0.7385, 0.6056], ["S", "4e", 0.3754, 0.6464, 0.2496], ["S", "4e", 0.3885, 0.2471, 0.6263], ["S", "4e", 0.4453, 0.083, 0.0538], ["S", "4e", 0.4594, 0.1342, 0.3372]], "relaxed_in": "r²SCAN", "starting_structure": "a measured one from the Crystallography Open Database"}, "ground_state": {"method": "r²SCAN", "program": "our DFT code", "energy_above_hull_meV_per_atom": 0, "magnetic_order": "none"}, "notes_on_the_results": {"notes": ["Charges from +1 to −1 were calculated, in a supercell of 112 atoms whose images lie 12.9 Å apart. There, at one mean-value k-point, away from Γ, VASP relaxed eleven defect structures with PBEsol, and then, with r²SCAN, the best at each charge that the defect held. A relaxation stops, often at its first step in the second functional, once it is predicted to gain under 4 meV more in the first or 8 meV in the second, and that gain is counted. One that runs out of steps may have up to 50 meV left. The size correction (after Kumagai and Oba) uses a static permittivity taken as 6.7 to 13.0 by axis. In our DFT code's perturbation theory with r²SCAN a polar vibration is too near zero in frequency to fix the permittivity, and that vibration is taken as real and very soft. Of three sites it is on the one that is lowest at a charge of −1, by 0.02 and 0.54 eV in PBEsol. Its other charges were started only there, and on another site its levels may differ. Of the ten sites that S has, only three were calculated.", "Aligned by the mean electrostatic potential, HSE06's valence-band top lies 0.37 eV below r²SCAN's, and its conduction-band bottom 0.26 eV above r²SCAN's, whose gap is 1.79 eV with the supercell's settings. These values leave out spin–orbit coupling, which hardly changes the ground state's gap. Unless it is said below, a deep level stays put while those edges move, so its depth changes by that edge's shift.", "At a charge of −1, it has 2 S at 2.10 to 2.18 Å and 1 Ta at 2.50 Å, where S had 1 S at 2.06 Å and 1 Ta at 2.51 Å. At a charge of 0, with one unpaired electron and 55% of the atoms' spin on one P, it has 1 S at 2.08 Å and 1 Ta at 2.54 Å, where S had 1 S at 2.06 Å and 1 Ta at 2.51 Å. At a charge of +1, it has 2 S at 2.10 to 2.26 Å and 1 Ta at 2.61 Å, where S had 1 S at 2.06 Å and 1 Ta at 2.51 Å, and lies 0.7 Å off the site.", "At a charge of 0 the defect can capture an electron from the conduction-band bottom, which frees 1.42 eV. The atoms then move, by 5.4 amu^½ Å in mass-weighted distance, and give 0.69 eV to phonons, so the emission peaks at 0.73 eV. Of that relaxation, 0.10 eV is the correction for the cell's size, mostly for the ions' polarisation beyond it. The motion and its forces are only those within the cell. By the forces that set off that motion, the phonons' mean energy is 22 meV, and so the Huang–Rhys factor is 32. That makes the band 0.29 eV wide at half its height in the cold, and 0.46 eV at 300 K. The two states' parabolas cross 0.19 eV up, which is the classical barrier to capture without light. Any error in HSE06's gap passes into these energies. Stiff modes rule the phonons' mean energy, so the Huang–Rhys factor is a lower bound. The electron is taken from its band's edge, though by this method it first traps itself in this crystal, by 0.23 eV, which would lower the zero-phonon line by as much. In our tests in GaN, this method's emission peaks were 0.15 to 0.9 eV too low.", "Only the nearest neighbours are listed, so longer bonds may be left out. HSE06 often makes so wide a gap too narrow, by a few tenths of an eV or, in the widest, by over 2 eV, so levels may lie further from one edge or both than is given, and one just inside the true gap may be missed. The edges' error also passes into the formation energies of charged states, and of those with a shallow or localised carrier."]}, "run_times": {"this_property": ["Our DFT code, r²SCAN single point (56 atoms, 12 k-points): 2.0 min on 16 vCPUs (Intel Xeon).", "Our DFT code, HSE06 single point with band energies (56 atoms, 9 k-points, bands at 3 k-points): 20 min on 32 vCPUs (Intel Xeon).", "Our DFT code, r²SCAN single point with band energies (56 atoms, 20 k-points, bands at 4 k-points): 38 s on 16 vCPUs (Intel Xeon).", "Our DFT code, r²SCAN DFPT Γ-point phonons, permittivity and Born charges with their ground state (56 atoms, 15 k-points, further k-points of its own for the field's response): 9.4 min on 16 vCPUs (Intel Xeon).", "pydefect, finite-size charge corrections, 29 runs: 2 to 5 s each on 4 vCPUs, summing to 83 s.", "Its runs, timed or not, include those on the perfect crystal, and any on an element, but not those behind its hull of competing phases."]}}